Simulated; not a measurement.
{"step": "CH2CHCHC* → CHCHCHC* + H*", "face": "Ir(100)", "about": "Part of a network of reactions for the thermal atomic layer deposition of Ir on itself. The slab was cut from the crystal at rev-vdW-DF2's lattice (a = 3.859 Å), and is 7.7 Å thick, with its lowest 60% of atoms held. In rev-vdW-DF2 its surface energy is 22% above that of the lowest face that was tried, (111). In rev-vdW-DF2's tests of this slab with Cl, CO and an adatom, a finer k-mesh than the energies' moved an energy of adsorption by up to 0.009 eV (0.5%), a wider cell (where the site was the same) by 0.02 eV (0.9%), and more held layers by 0.06 eV (3.3%), where the percentages are of those energies' mean size. This face is as it was cut. A real clean Ir(100) takes on a denser, nearly hexagonal top layer, which many adsorbates undo, and which wasn't calculated.", "method": "Plane-wave PAW DFT in our DFT code. rev-vdW-DF2 made the structures and vibrations, from starts that learned potentials proposed, and r²SCAN+rVV10, optB88-vdW and RPBE are single points on those structures. optB88-vdW is close kin to rev-vdW-DF2, so their agreement shows little, and RPBE has no dispersion, so it binds large fragments too weakly. A star marks what is adsorbed. Each fragment is alone in its cell on a clean face, where a film that grows is crowded and rough. Energies are electronic, with no zero-point energy unless they say so. The slab is Ir80, with its lowest 48 atoms held, in a cell of 1.19 nm² by 25 Å, with a dipole correction. Its k-mesh is 2×2 shifted for structures and 3×3 shifted for energies, which are extrapolated from a Gaussian smearing of 0.2 eV. Each energy had a search for lower electronic states. rev-vdW-DF2's also tested for a magnet, and the other methods have spin only where it found one. Wavenumbers are with the slab held still, so by the reduced mass the stretch of a bond to one of its atoms is too low, by up to about half where that atom is much the lighter. Reactants and products are each at their lowest found, and apart, from runs that aren't among those timed here. Atoms count as bonded within 1.22 times the sum of their covalent radii plus 0.1 Å, and hollows of different stacking aren't told apart.", "search": "The learned potential PET-MAD began 18 scans and 40 guesses with the bonds half made, and refined the lowest, which it also tried at 24 other places. Another learned potential climbed from 32 copies of the lowest tops. DFT tried 2 of the lowest paths, and a lower one may exist. Moves between sites and conformers are taken to be faster than the step. One calculator jumped between all these structures, which is the likely cause of any warning on its trajectory's energy.", "known_errors": ["Against 15 barriers of small molecules on Ru, Rh, Ir and NiAl, derived from measurements (three are those of functionals that match molecular beams, one of them RPBE), the mean absolute error was 0.41 eV (46% of the mean size) in rev-vdW-DF2, 0.50 (55%) in r²SCAN+rVV10, 0.35 (39%) in optB88-vdW and 0.16 (18%) in RPBE. On average rev-vdW-DF2 put the 7 from the gas 0.56 eV (77%) too low, the 5 splittings on the surface 0.29 eV (31%) too low and the 3 recombinations 0.28 eV (22%) too high. In rev-vdW-DF2, 29 differences between them of over 0.2 eV (0.87 on average) were 58% off, and 86% had the right sign. So rev-vdW-DF2 missed our pass mark (0.2 eV and 25%, with differences under 50% off and 85% right in sign). RPBE met it. Trends between faces are barely tested. No measured case had a halogen, a precursor or a large ligand, or was on Mo or a silicide.", "A random 162 steps were searched again on PET-MAD alone, about three times as hard and from another seed. In rev-vdW-DF2 its top was over 0.1 eV lower (about 14% of a typical barrier) in 24, and that much higher in 11. Only 10 of the lower ones were converged saddles that lead to the products, and those were at most 0.5 eV lower.", "As a test of the program alone, VASP made r²SCAN+rVV10 single points on the same structures for 1099 steps of smaller fragments without spin. Its barriers differed from our DFT code's by a mean 0.004 eV (0.6% of their mean size), and by at most 0.03."], "outcome": "The top is a saddle that was converged on DFT's forces, with a negative curvature along its mode. DFT relaxations from its two sides gave the structures before and after it. Those could stop at 0.05 eV/Å, so either may be a shelf and no true minimum.", "top_above_the_reactants_eV": {"rev-vdW-DF2": 0.23, "r²SCAN+rVV10": 0.16, "optB88-vdW": 0.31, "RPBE": 0.29, "range": "0.15 eV, 61% of their mean size (0.15 eV without RPBE)"}, "reaction_energy_eV": {"rev-vdW-DF2": -0.42, "r²SCAN+rVV10": -0.54, "optB88-vdW": -0.33, "RPBE": -0.34, "range": "0.21 eV, 52% of their mean size (0.21 eV without RPBE)", "signs": "agree"}, "rates": {"about": "By transition-state theory, at kT/h over the highest in free energy of the top and the two sides, with no tunnelling, diffusion or count of equivalent paths. Where two fragments meet, a constant is per site, and is to be multiplied by both coverages. The adsorbate's atoms vibrate harmonically on a rigid slab, with imaginary modes and those under 50 cm⁻¹ raised to that, which understates the entropy of what is loosely bound.", "°C": [200, 300, 400], "forward": {"rev-vdW-DF2_zero_point_change_to_the_top_eV": -0.11, "rev-vdW-DF2_prefactor_over_the_top_at_300_°C_per_s": "4.8e+12", "log10_rate_constant_per_s": {"rev-vdW-DF2": [11.4, 11.6, 11.8], "r²SCAN+rVV10": [12.1, 12.3, 12.4], "optB88-vdW": [10.5, 10.9, 11.2], "RPBE": [10.7, 11.1, 11.4], "range": [1.6, 1.4, 1.2], "range_without_RPBE": [1.6, 1.4, 1.2]}}, "backward": {"rev-vdW-DF2_zero_point_change_to_the_top_eV": 0.01, "rev-vdW-DF2_prefactor_over_the_top_at_300_°C_per_s": "8.5e+12", "log10_rate_constant_per_s": {"rev-vdW-DF2": [5.9, 7.2, 8.1], "r²SCAN+rVV10": [5.4, 6.7, 7.7], "optB88-vdW": [5.9, 7.2, 8.1], "RPBE": [6.1, 7.4, 8.2], "range": [0.7, 0.7, 0.5], "range_without_RPBE": [0.5, 0.5, 0.4]}}}, "in_rev-vdW-DF2": {"apart": {"CH2CHCHC*": "C to 3 Ir; C to 1 Ir (×3)", "CHCHCHC*": "C to 4 Ir; C to 1 Ir (×2); C to 2 Ir", "H*": "H to 2 Ir"}, "along_the_path": {"before": {"eV_against_the_top_on_the_structures_mesh": -0.15, "parting_C6–H7_Å": 1.17, "bonded": "C to 4 Ir; C to 1 Ir (×2); C to 2 Ir; H to 1 Ir"}, "top": {"eV_against_the_top_on_the_structures_mesh": 0.0, "parting_C6–H7_Å": 1.52, "bonded": "C to 4 Ir; C to 1 Ir (×2); C to 2 Ir; H to 1 Ir"}, "after": {"eV_against_the_top_on_the_structures_mesh": -0.67, "parting_C6–H7_Å": 2.91, "bonded": "C to 4 Ir; C to 1 Ir (×2); C to 2 Ir; H to 2 Ir"}}, "at_the_top": {"bonds_to_the_slab_Å": {"C1–Ir(s)": [2.14, 2.17, 2.18, 2.21], "C2–Ir(s)": [2.17], "C4–Ir(s)": [2.26], "C6–Ir(s)": [2.06, 2.21], "H7–Ir(s)": [1.66]}, "own_bonds_Å": {"C1–C2": 1.46, "C2–H3": 1.09, "C2–C4": 1.44, "C4–H5": 1.1, "C4–C6": 1.5, "C6–H8": 1.1}, "bader_charge_e": -0.53, "bader_charges_e": {"C1": -0.43, "C2": -0.05, "H3": 0.08, "C4": -0.07, "H5": 0.07, "C6": -0.21, "H7": 0.01, "H8": 0.07}, "work_function_eV": {"clean": 5.81, "with_it": 5.06}, "d_band_centre_of_the_bonded_atoms_when_clean_eV": -2.02, "largest_move_of_a_slab_atom_Å": 0.21, "wavenumbers_cm-1": "781i 230 241 265 366 404 428 479 524 584 689 832 877 943 970 1057 1109 1132 1286 1294 1938 2953 3034 3075", "structure_Å": "C1 0.00 0.00 1.07; C2 0.68 0.75 2.11; H3 1.39 0.30 2.81; C4 0.43 2.17 2.08; H5 1.02 2.82 2.74; C6 -0.96 2.57 1.66; H7 -1.00 4.09 1.77; H8 -1.70 2.48 2.47; Ir(s) -1.33 -1.33 0.06; Ir(s) -1.38 1.34 0.07; Ir(s) 1.37 -1.34 0.03; Ir(s) 1.43 1.43 0.20; Ir(s) -1.32 4.13 0.14"}}, "run_times": ["a search for a fragment's poses with the learned potential PET-MAD (88 atoms): 563 s on 16 vCPUs (AMD EPYC).", "a search for a step's saddles with the learned potential PET-MAD (88 atoms): 602 s on 16 vCPUs (Intel Xeon).", "rev-vdW-DF2 search for a saddle and its ends in our DFT code, with the learned potential PET-MAD choosing the steps (88 atoms): 809 s on 16 vCPUs (Intel Xeon).", "rev-vdW-DF2 relaxation of a slab in our DFT code (80 atoms): 58 s on 16 vCPUs (Intel Xeon).", "rev-vdW-DF2 single point on a slab in our DFT code, with a search for lower electronic states, 3 runs (80 to 88 atoms): 29 to 641 s each on 16 vCPUs (AMD EPYC).", "r²SCAN+rVV10 single point on a slab in our DFT code, with a search for lower electronic states, 2 runs (80 to 88 atoms): 193 to 787 s each on 16 vCPUs (AMD EPYC, Intel Xeon).", "optB88-vdW single point on a slab in our DFT code, with a search for lower electronic states, 2 runs (80 to 88 atoms): 49 to 102 s each on 16 vCPUs (AMD EPYC).", "RPBE single point on a slab in our DFT code, with a search for lower electronic states, 2 runs (80 to 88 atoms): 56 to 60 s each on 16 vCPUs (AMD EPYC).", "searches for saddles and their ends with a learned potential, and not DFT (88 atoms): 10 s on one shared H100.", "rev-vdW-DF2 force constants of an adsorbate by finite differences in our DFT code, 2 runs (88 atoms): 595 to 1,081 s each on 16 vCPUs (Intel Xeon)."]}